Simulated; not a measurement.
{"formula": "Ta2CrRh", "space_group": "P4/mmm", "property": "plasma frequency and Fermi velocity", "method": {"name": "r²SCAN", "program": "The DFT code and BoltzTraP2 26.3.1", "known_error": "In our tests on 28 metals, its plasma frequencies missed the measured ones by 13% in the median and were mostly too high, most of all in the magnets Fe and FeSn, at 1.7 and 2.6 times the measured."}, "notes": ["BoltzTraP2 interpolated the bands from 288 irreducible k-points. The sums over the Fermi surface are at 300 K, without spin–orbit coupling. The plasma frequency is Drude's, unscreened. All electrons are taken to have one mean free path λ, which isn't calculated. Correlations that make electrons heavier are left out.", "The remaining notes are on the crystal's structure and ground state.", "r²SCAN puts the magnetic metals Cr, Fe and Co too low in energy beside many of their compounds, so one that has been made can seem unstable, most of all where that element is among its competing phases."], "structure": {"cell": {"a": 3.116, "c": 6.266}, "sites": [["Ta", "2g", 0, 0, 0.2354], ["Cr", "1c", 0.5, 0.5, 0], ["Rh", "1d", 0.5, 0.5, 0.5]], "relaxed_in": "r²SCAN", "starting_structure": "a calculated one from the Alexandria database"}, "values": {"plasma_frequency_eV": 4.77, "rms_fermi_velocity_1e5_m_per_s": 4.25, "resistivity_times_mean_free_path_1e-16_ohm_m2": 9.67, "lowest_plasma_frequency_eV": 4.2, "highest_plasma_frequency_eV": 5.03, "resistivity_times_mean_free_path_along_best_axis_1e-16_ohm_m2": 8.58, "resistivity_times_mean_free_path_along_worst_axis_1e-16_ohm_m2": 12.9}, "ground_state": {"method": "r²SCAN", "program": "dft", "energy_above_hull_meV_per_atom": 66, "magnetic_order": "none"}, "notes_on_the_results": {"notes": ["The plasma frequency is 5.03 eV in the ab plane and 4.20 along c, with a root mean square of 4.77. On their own k-mesh, these sums have 0.73 states per eV and atom at the Fermi level.", "The resistivity times λ is 8.58 × 10⁻¹⁶ Ω m² in the ab plane and 12.9 along c, with a harmonic mean of 9.67."]}, "run_times": {"this_property": ["r²SCAN single point with band energies, 3 runs (4 atoms, 810 k-points): from 7 s (bands at 126 k-points) to 12 s (bands at 320 k-points) on 4 vCPUs (AMD EPYC), summing to 26 s.", "BoltzTraP2, band interpolation and Boltzmann transport, 2 runs (4 atoms, 4 bands): 6 s (126 irreducible k-points) and 7 s (288 irreducible k-points) on 4 vCPUs (AMD EPYC).", "Together these used 2.6 vCPU-minutes."]}}